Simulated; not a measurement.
{"formula": "Y2HfAlN", "space_group": "P4/mmm", "property": "Bader charges", "method": {"name": "r²SCAN, with Bader's analysis of the density", "program": "our DFT code", "known_error": "In our tests on over 100 crystals, our DFT code's and VASP's mean charges of an element differed by 0.01 e in the median, and by about 0.3 e at most, in perchlorates, where our DFT code's match a calculation with all the electrons."}, "notes": ["A Bader charge is not an oxidation state: in a salt it's usually smaller, and in an alloy it also counts how the atoms share the space.", "Our own script averages the atoms' charges, and gives any maximum of the density on a bond between two like atoms of a non-metal or metalloid to those atoms.", "Electrons between the atoms, as in an electride, count as an atom's unless the density has a maximum there.", "The values leave out spin–orbit coupling."], "values": {"mean_charges_e": {"Y": 1.48, "Hf": 0.83, "Al": -1.71, "N": -2.07}, "mean_basin_volumes_Å3": {"Y": 16.2, "Hf": 21.2, "Al": 32.6, "N": 13.9}}, "structure": {"cell": {"a": 4.787, "c": 4.373}, "sites": [["Y", "2e", 0, 0.5, 0.5], ["Hf", "1a", 0, 0, 0], ["Al", "1c", 0.5, 0.5, 0], ["N", "1b", 0, 0, 0.5]], "relaxed_in": "r²SCAN", "starting_structure": "a calculated one from the Alexandria database"}, "ground_state": {"method": "r²SCAN", "program": "our DFT code", "energy_above_hull_meV_per_atom": 115, "magnetic_order": "none"}, "run_times": {"this_property": ["Our DFT code, r²SCAN single point with Bader charges (5 atoms, 864 k-points): 16 s on 4 vCPUs (Intel Xeon)."]}}